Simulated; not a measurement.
{"material": "amorphous Hf₄₆La₂₃Ti₂₂Si₉ oxide", "family": "amorphous high-κ oxides", "design": {"base": "Hf", "second": "Ti", "second_percent": 22, "third": "Si", "third_percent": 9, "fourth": "La", "fourth_percent": 23, "nitrogen": 0}, "nominal_atomic_percent": {"Hf": 15.94, "La": 7.97, "O": 65.34, "Si": 3.12, "Ti": 7.63}, "method": "One cell of this glass, which learned potentials quenched from the melt and DFT then relaxed. One cell's values scatter about the glass's. Springs kept the hot anions from pairing. So fast a quench leaves more disorder than a real glass has, and the composition may really crystallise or unmix. VASP then calculated the cells in r²SCAN+rVV10 at one k-point, without spin. A cell counts as relaxed if no force is over 0.15 eV/Å. A learned potential proposes how the ions follow a strain or a field, and directions in which it slides are pinned. That can leave one cell's modulus a fifth too high. The moduli are Voigt's averages, an upper bound. Neighbours are counted within 1.32 times the cation's usual distance to its three nearest anions, and their means are over the cations. The mean bond length averages each kind of bond's median. The formation energy is from the elements' crystals and molecules, whose runs had their own cutoff and k-meshes, with no correction. The electrons' responses are plain r²SCAN's. The spectrum is of independent electrons on a finer mesh, with the empty bands raised by HSE06's shift. Tauc's line is fitted where α is 30,000 to 200,000 per cm, and no gap is given where it ends well below the cells' lowest transitions. The index is at 633 nm, from ε∞ in a finite field, with that spectrum's dispersion.", "check_against_measurements": {"summary": "Against measurements on dense films and bulk glasses of oxides and oxynitrides, this method's mean error, and its root-mean-square error in a change, were: density 1% low and 5% (45 cases); Young's modulus 18% low and 21% (29 cases); index 1% high and 3% (34 cases); dielectric constant κ 3% low and 37% (76 cases); Tauc gap 13% low and 23% (31 cases, and 1 with no value). Over amorphous materials of all sorts, they were 1% high and 2% for 50 bond lengths, and 1% high and 13% for 53 coordination numbers. No formation energy or thermal conductivity was compared.", "properties": {"density": {"bar": "met", "least_change_taken_as_resolved": "12%"}, "Young's modulus": {"bar": "missed, with an error in a change of 21% (23% among films), against a bar of 11% and 64% for predicting no change", "least_change_taken_as_resolved": "26%"}, "refractive index": {"bar": "missed, with an error in a change of 4.1% among films, against a bar of 3.5% and 19% for predicting no change", "least_change_taken_as_resolved": "7%"}, "dielectric constant κ": {"bar": "missed, with an error in a change of 37% (45% among films), against a bar of 15% and 90% for predicting no change", "least_change_taken_as_resolved": "57%"}, "Tauc gap": {"bar": "missed, with an error in a change of 23%, against a bar of 9% and 39% for predicting no change", "least_change_taken_as_resolved": "26%"}, "mean bond length": {"bar": "missed, with an error in a change of 2.7% among films, against a bar of 2% and 22% for predicting no change", "least_change_taken_as_resolved": "4%"}, "mean coordination number": {"bar": "missed, with an error in a change of 13% (15% among films), against a bar of 10% and 69% for predicting no change", "least_change_taken_as_resolved": "17%"}}}, "atoms_in_the_cell": {"Hf": 16, "La": 8, "O": 64, "Si": 3, "Ti": 7}, "density_g_per_cm3": 7.098, "youngs_modulus_gpa": 129.871, "mean_coordination": 6.441, "mean_bond_length_angstrom": 2.177, "formation_energy_ev_per_atom": -3.607, "static_dielectric_constant": 21.98, "refractive_index": 2.103, "tauc_gap_ev": 4.546, "bulk_modulus_gpa": 109.954, "shear_modulus_gpa": 49.83, "electronic_dielectric_constant": 4.273, "hse06_gap_between_levels_at_gamma_ev": 4.542, "failures": [], "structure_from_the_learned_potential": {"cubic_cell_side_angstrom": 10.845, "positions_angstrom": {"Hf": [[10.401, 8.795, 4.21], [5.07, 5.324, 8.199], [4.594, 10.127, 6.672], [6.537, 1.894, 7.414], [6.779, 0.33, 10.075], [5.241, 1.028, 2.163], [7.087, 10.292, 4.391], [1.579, 0.484, 5.939], [0.039, 5.599, 5.545], [7.197, 7.475, 9.637], [3.144, 3.885, 0.495], [8.484, 3.572, 4.618], [10.636, 3.027, 10.814], [6.48, 3.659, 10.504], [7.817, 7.159, 6.317], [0.477, 3.282, 3.519]], "La": [[1.698, 0.568, 1.764], [8.752, 5.763, 1.756], [3.381, 3.532, 5.454], [9.289, 9.973, 7.745], [3.538, 1.521, 9.106], [1.884, 7.05, 2.441], [10.843, 6.719, 9.533], [9.355, 9.223, 1.043]], "O": [[8.004, 0.94, 8.499], [6.833, 7.914, 1.048], [7.522, 3.786, 8.531], [5.158, 10.602, 0.388], [3.77, 7.473, 4.218], [10.08, 1.338, 1.051], [5.317, 4.293, 1.328], [3.742, 8.459, 7.357], [4.847, 2.696, 3.414], [3.669, 1.961, 0.876], [6.198, 0.654, 5.878], [1.776, 2.492, 7.143], [5.381, 9.283, 5.029], [5.847, 2.083, 9.395], [2.62, 9.959, 9.532], [6.344, 6.859, 7.768], [8.774, 7.582, 8.13], [8.135, 2.504, 6.294], [1.568, 1.814, 4.354], [0.814, 0.04, 7.836], [8.303, 5.076, 6.102], [1.22, 3.035, 1.621], [2.855, 9.919, 5.203], [4.892, 8.112, 10.121], [4.418, 4.018, 9.747], [7.885, 9.203, 6.0], [10.214, 7.398, 2.503], [6.432, 5.608, 9.99], [3.413, 6.286, 8.626], [9.626, 7.225, 5.33], [8.521, 3.354, 0.547], [5.416, 10.828, 8.366], [1.419, 7.779, 8.002], [3.495, 0.938, 6.755], [1.974, 7.527, 10.698], [8.923, 7.143, 10.708], [7.131, 4.228, 3.23], [10.228, 2.994, 8.74], [10.541, 4.981, 0.4], [10.743, 10.268, 5.528], [4.26, 5.894, 6.204], [10.727, 9.574, 9.883], [1.81, 5.145, 6.821], [3.721, 8.581, 1.971], [10.361, 5.217, 7.65], [1.309, 7.285, 5.28], [4.73, 5.118, 3.861], [6.54, 2.001, 0.898], [2.894, 5.368, 1.611], [7.141, 1.21, 3.268], [7.938, 0.096, 0.919], [9.856, 4.899, 3.727], [7.643, 9.433, 9.639], [5.785, 9.895, 2.775], [9.451, 2.381, 3.289], [6.433, 6.854, 4.842], [1.235, 1.107, 10.212], [1.57, 4.781, 4.209], [10.424, 3.511, 5.701], [0.806, 9.52, 2.762], [3.575, 0.234, 3.025], [8.766, 9.624, 3.434], [5.114, 3.473, 7.119], [1.695, 3.788, 9.737]], "Si": [[4.891, 6.462, 4.792], [1.094, 10.532, 9.394], [5.535, 4.076, 2.911]], "Ti": [[0.999, 3.827, 7.977], [2.511, 7.115, 6.75], [8.357, 1.728, 1.739], [5.27, 8.813, 0.984], [4.024, 9.376, 3.742], [3.119, 8.018, 9.419], [8.967, 3.815, 7.496]]}}, "structure_relaxed_by_dft": {"cubic_cell_side_angstrom": 10.817, "positions_angstrom": {"Hf": [[10.389, 8.766, 4.217], [5.066, 5.298, 8.185], [4.591, 10.116, 6.649], [6.517, 1.886, 7.411], [6.746, 0.324, 10.062], [5.225, 1.018, 2.155], [7.068, 10.26, 4.378], [1.566, 0.502, 5.927], [0.019, 5.589, 5.521], [7.185, 7.463, 9.613], [3.133, 3.874, 0.496], [8.444, 3.538, 4.59], [10.612, 3.005, 10.773], [6.479, 3.648, 10.477], [7.791, 7.136, 6.312], [0.477, 3.281, 3.502]], "La": [[1.701, 0.578, 1.76], [8.724, 5.757, 1.734], [3.374, 3.507, 5.429], [9.258, 9.956, 7.727], [3.52, 1.55, 9.065], [1.866, 7.012, 2.445], [10.813, 6.72, 9.499], [9.38, 9.234, 1.062]], "O": [[7.993, 0.955, 8.507], [6.821, 7.87, 1.063], [7.487, 3.773, 8.5], [5.129, 10.563, 0.395], [3.714, 7.453, 4.297], [10.052, 1.288, 1.032], [5.298, 4.289, 1.314], [3.763, 8.429, 7.334], [4.82, 2.69, 3.4], [3.667, 1.951, 0.878], [6.187, 0.635, 5.87], [1.767, 2.495, 7.104], [5.365, 9.247, 5.015], [5.83, 2.076, 9.389], [2.634, 9.941, 9.484], [6.325, 6.845, 7.759], [8.761, 7.561, 8.114], [8.109, 2.486, 6.273], [1.577, 1.82, 4.331], [0.806, 0.052, 7.81], [8.281, 5.056, 6.073], [1.212, 3.024, 1.6], [2.832, 9.893, 5.21], [4.898, 8.092, 10.093], [4.413, 4.006, 9.718], [7.844, 9.175, 6.005], [10.198, 7.371, 2.51], [6.447, 5.596, 9.984], [3.414, 6.268, 8.612], [9.576, 7.208, 5.307], [8.514, 3.326, 0.528], [5.408, 0.006, 8.34], [1.433, 7.767, 7.946], [3.489, 0.956, 6.727], [1.978, 7.51, 10.661], [8.919, 7.165, 10.699], [7.103, 4.219, 3.215], [10.204, 3.004, 8.715], [10.52, 4.969, 0.38], [10.7, 10.268, 5.507], [4.261, 5.855, 6.211], [10.723, 9.538, 9.857], [1.805, 5.153, 6.791], [3.723, 8.519, 1.998], [10.327, 5.21, 7.614], [1.254, 7.299, 5.228], [4.705, 5.115, 3.847], [6.528, 2.002, 0.909], [2.89, 5.329, 1.645], [7.129, 1.224, 3.288], [7.873, 0.069, 0.958], [9.821, 4.875, 3.724], [7.613, 9.418, 9.597], [5.769, 9.866, 2.767], [9.443, 2.374, 3.26], [6.411, 6.846, 4.83], [1.229, 1.116, 10.18], [1.56, 4.777, 4.198], [10.392, 3.487, 5.685], [0.792, 9.504, 2.726], [3.568, 0.221, 3.032], [8.746, 9.593, 3.439], [5.097, 3.443, 7.107], [1.701, 3.772, 9.7]], "Si": [[4.872, 6.44, 4.798], [1.107, 10.509, 9.361], [5.508, 4.074, 2.896]], "Ti": [[1.002, 3.838, 7.943], [2.516, 7.128, 6.676], [8.339, 1.712, 1.735], [5.266, 8.768, 1.001], [4.007, 9.346, 3.743], [3.132, 7.986, 9.378], [8.943, 3.797, 7.46]]}}, "run_times": ["melt and quench on the learned potential PET-MAD-S 1.6 (with VASP's single points, to correct its pressure), 6 runs (98 to 101 atoms): 4,078 to 7,613 s each on 4 vCPUs (Intel Xeon).", "r²SCAN+rVV10 relaxation in VASP, 6 runs (98 to 101 atoms): 427 to 2,253 s each on 16 vCPUs (AMD EPYC, Intel Xeon).", "r²SCAN response to a field in VASP, 4 runs (98 to 101 atoms): 2,271 to 4,184 s each on 16 vCPUs (AMD EPYC).", "r²SCAN+rVV10 force constants in VASP, 4 runs (98 to 101 atoms): 829 to 1,190 s each on 16 vCPUs (AMD EPYC, Intel Xeon).", "r²SCAN+rVV10 elastic constants in VASP, 5 runs (98 to 101 atoms): 1,221 to 2,006 s each on 16 vCPUs (AMD EPYC).", "HSE06 levels in VASP, 4 runs (98 to 101 atoms): 252 to 451 s each on 16 vCPUs (AMD EPYC, Intel Xeon).", "r²SCAN optical spectrum in VASP, 4 runs (98 to 101 atoms): 776 to 1,208 s each on 16 vCPUs (AMD EPYC, Intel Xeon).", "r²SCAN response to a field in VASP (again, by damped steps, as the Born charges had missed their sum rule) (101 atoms): 4,180 s on 16 vCPUs (AMD EPYC).", "r²SCAN+rVV10 elastic constants in VASP, with no result: 1,713 s on 16 vCPUs (AMD EPYC)."]}